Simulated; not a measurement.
{"formula": "La2GeSe", "space_group": "P4/mmm", "property": "plasma frequency and Fermi velocity", "method": {"name": "r²SCAN+rVV10", "program": "The DFT code and BoltzTraP2 26.3.1", "known_error": "In our tests on 28 metals, its plasma frequencies missed the measured ones by 13% in the median and were mostly too high, most of all in the magnets Fe and FeSn, at 1.7 and 2.6 times the measured."}, "notes": ["BoltzTraP2 interpolated the bands from 1056 irreducible k-points. The sums over the Fermi surface are at 300 K, without spin–orbit coupling. The plasma frequency is Drude's, unscreened. All electrons are taken to have one mean free path λ, which isn't calculated. Correlations that make electrons heavier are left out."], "structure": {"cell": {"a": 4.365, "c": 6.151}, "sites": [["La", "1a", 0, 0, 0], ["La", "1d", 0.5, 0.5, 0.5], ["Ge", "1b", 0, 0, 0.5], ["Se", "1c", 0.5, 0.5, 0]], "relaxed_in": "r²SCAN+rVV10", "starting_structure": "a calculated one, made by putting other elements into a structure from the Materials Project or the Crystallography Open Database and relaxing it with the learned potential PET-OMat"}, "values": {"plasma_frequency_eV": 2.31, "rms_fermi_velocity_1e5_m_per_s": 5.1, "resistivity_times_mean_free_path_1e-16_ohm_m2": 49.6, "lowest_plasma_frequency_eV": 2.18, "highest_plasma_frequency_eV": 2.37, "resistivity_times_mean_free_path_along_best_axis_1e-16_ohm_m2": 49.0, "resistivity_times_mean_free_path_along_worst_axis_1e-16_ohm_m2": 49.9}, "ground_state": {"method": "r²SCAN+rVV10", "program": "dft", "energy_above_hull_meV_per_atom": 0, "magnetic_order": "none"}, "notes_on_the_results": {"notes": ["The plasma frequency is 2.37 eV in the ab plane and 2.18 along c, with a root mean square of 2.31. On their own k-mesh, these sums have 0.23 states per eV and atom at the Fermi level.", "The resistivity times λ is 49.9 × 10⁻¹⁶ Ω m² in the ab plane and 49.0 along c, with a harmonic mean of 49.6."]}, "run_times": {"this_property": ["r²SCAN+rVV10 single point with band energies, 2 runs (4 atoms, 392 k-points): 12 s (bands at 75 k-points) and 13 s (bands at 168 k-points) on 4 vCPUs (AMD EPYC).", "r²SCAN+rVV10 single point with band energies, 5 runs (4 atoms, 392 k-points): from 8 s (bands at 320 k-points) to 12 s (bands at 1,056 k-points) on 16 vCPUs (AMD EPYC), summing to 47 s.", "BoltzTraP2, band interpolation and Boltzmann transport, 4 runs (4 atoms, 4 bands): from 4 s (75 irreducible k-points) to 9 s (1,056 irreducible k-points) on 4 vCPUs (Intel Xeon), summing to 21 s.", "Together these used 16 vCPU-minutes."]}}